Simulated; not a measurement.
{"formula": "NaZnZr2F11", "space_group": "C2/m", "property": "Seebeck coefficient against doping and temperature", "of": {"carriers": "electrons"}, "method": {"name": "Boltzmann equation at a constant relaxation time, on r²SCAN's bands with spin–orbit coupling", "program": "The DFT code and BoltzTraP2 26.3.1", "known_error": "In our only tests with gaps over 1 eV in r²SCAN, on three oxides and TiCoSb, whose gaps reach 2.2 eV, it fell short of all 14 measured coefficients, typically by a third."}, "notes": ["BoltzTraP2 interpolated the bands from 245 k-points that symmetry leaves distinct, and misses further points near the edges by about 1 meV.", "Each mass is that of one parabolic band with as many electrons and the same conductivity or Seebeck coefficient.", "While one sign of carrier conducts, the coefficient depends on how the relaxation time changes with energy, and not on its length. The second set of values has scattering in proportion to the density of states, which in doped crystals missed measurements by more, nearly always falling short, and sometimes had the wrong sign.", "The highest power factor is sought among the dopings of 10¹⁷ to 10²¹ per cm³ that give the coefficient the carriers' own sign, and leave the Fermi level within 0.5 eV of the gap.", "Doping only moves the Fermi level in the static crystal's bands, which is crude at 10²¹ per cm³. Phonon drag and polarons are left out, and whether the crystal can be so doped or so heated isn't calculated.", "The remaining notes are on the crystal's structure and ground state.", "The gap of a halide in r²SCAN is typically 25 to 35% too narrow, by our tests."], "caution": "Some of these results are doubtful; see the notes after them.", "structure": {"cell": {"a": 9.111, "b": 6.712, "c": 7.77, "beta": 116.36}, "sites": [["Na", "2a", 0, 0, 0], ["Zn", "2c", 0, 0, 0.5], ["Zr", "4i", 0.4935, 0, 0.764], ["F", "2d", 0, 0.5, 0.5], ["F", "4g", 0, 0.3277, 0], ["F", "4i", 0.2456, 0, 0.6506], ["F", "4i", 0.2673, 0, 0.1068], ["F", "8j", 0.0171, 0.2043, 0.3133]], "relaxed_in": "r²SCAN", "starting_structure": "a measured one from the Crystallography Open Database"}, "values": {"net_doping_per_cm3": [1e+18, 1e+19, 1e+20, 1e+21], "seebeck_coefficient_microvolt_per_K": {"300 K": [-785, -586, -387, -183], "600 K": [-800, -602, -403, -197], "900 K": [-803, -604, -405, -200]}, "seebeck_coefficient_with_scattering_by_density_of_states_microvolt_per_K": {"300 K": [-810, -611, -413, -211], "600 K": [-817, -618, -419, -212], "900 K": [-813, -614, -415, -209]}, "seebeck_coefficient_by_axis_microvolt_per_K": {"best conducting": {"300 K": [-785, -587, -388, -184], "600 K": [-800, -602, -403, -197], "900 K": [-803, -604, -405, -199]}, "second": {"300 K": [-720, -522, -323, -120], "600 K": [-770, -572, -373, -175], "900 K": [-806, -608, -409, -212]}, "third": {"300 K": [-705, -506, -307, -103], "600 K": [-759, -561, -363, -165], "900 K": [-827, -631, -435, -248]}}, "conductivity_over_relaxation_time_1e18_per_ohm_m_s": {"300 K": [0.0051, 0.051, 0.51, 5.0], "600 K": [0.0044, 0.043, 0.43, 4.2], "900 K": [0.0036, 0.036, 0.35, 3.4]}, "conductivity_over_relaxation_time_by_axis_1e18_per_ohm_m_s": {"best conducting": {"300 K": [0.015, 0.15, 1.5, 15], "600 K": [0.013, 0.13, 1.3, 12], "900 K": [0.011, 0.11, 1.1, 10]}, "second": {"300 K": [9e-05, 0.0009, 0.0087, 0.068], "600 K": [5.2e-05, 0.00052, 0.0051, 0.044], "900 K": [3.9e-05, 0.00039, 0.0039, 0.036]}, "third": {"300 K": [8.9e-05, 0.00089, 0.0086, 0.062], "600 K": [4.5e-05, 0.00045, 0.0044, 0.037], "900 K": [3.5e-05, 0.00035, 0.0035, 0.032]}}, "fermi_level_above_the_conduction_band_bottom_eV": {"300 K": [-0.19, -0.13, -0.07, 0.0], "600 K": [-0.41, -0.29, -0.17, -0.04], "900 K": [-0.63, -0.46, -0.27, -0.08]}, "conductivity_mass_in_electron_masses": {"300 K": [5.5, 5.5, 5.6, 5.7], "600 K": [6.5, 6.5, 6.5, 6.7], "900 K": [7.9, 7.9, 7.9, 8.4]}, "seebeck_mass_in_electron_masses": {"300 K": [9.5, 9.5, 9.4, 8.3], "600 K": [5.4, 5.4, 5.3, 4.7], "900 K": [3.7, 3.7, 3.6, 3.2]}, "highest_power_factor_over_relaxation_time_1e10_W_per_m_K2_s": {"300 K": 17, "600 K": 16, "900 K": 13}, "doping_at_that_power_factor_per_cm3": {"300 K": 1e+21, "600 K": 1e+21, "900 K": 1e+21}, "seebeck_coefficient_at_that_power_factor_microvolt_per_K": {"300 K": -187, "600 K": -201, "900 K": -203}, "gap_of_these_bands_eV": 6.4}, "ground_state": {"method": "r²SCAN", "program": "dft", "energy_above_hull_meV_per_atom": 4, "magnetic_order": "none"}, "notes_on_the_results": {"notes": ["The electrons are so heavy that they may hop rather than move in bands, which the calculation assumes.", "The bands have a gap of 6.40 eV, against a gap of 6.41 eV without spin–orbit coupling.", "Within 0.3 eV of their bottom, the conduction bands have minima at the zone-boundary point k = (1, 0, 0) (one valley). Here k is in the reciprocal axes of the conventional cell. Valleys with a barrier of under 15 meV between them count as one.", "The values without an axis are for grains of all orientations side by side. In so low a symmetry the axes are the conductivity's principal ones, which are found anew at each doping and temperature. It can conduct under 5% as well along the second and along the third as it does at best, so the coefficient there is of little use."]}, "run_times": {"this_property": ["r²SCAN+SOC single point with band energies, 2 runs (15 atoms, 48 k-points): 15 s (bands at 59 k-points) and 43 s (bands at 226 k-points) on 16 vCPUs (AMD EPYC).", "BoltzTraP2, band interpolation and Boltzmann transport (15 atoms, 16 bands, 245 irreducible k-points): 7 s on 4 vCPUs (Intel Xeon).", "BoltzTraP2, band interpolation and search for valleys (15 atoms, 16 bands, 245 irreducible k-points): 3 s on 4 vCPUs (Intel Xeon).", "Together these used 16 vCPU-minutes."]}}